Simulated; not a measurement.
{"formula": "MnNi2Ge3", "space_group": "Cmmm", "property": "magnetocrystalline anisotropy and orbital moments", "method": {"name": "r²SCAN with spin–orbit coupling, in the projected form, by second variation, summed by tetrahedra", "program": "dft", "known_error": "On 20 ferromagnetic metals in our tests, given their measured structures and orders, it had the measured easy direction for 16 and the anisotropy constant within a factor of two for 10, but another order can reverse its sign. r²SCAN has no unique form for spins that can tilt. On 60 random magnets with small cells, in the DFT code but with smearing, older PAW data and coarser k-meshes, the spin–orbit part in its multicollinear form, which we trust less, differed from the projected form's by a median of 21%, and had the other sign for 6. In the projected form, second variation came within 10% of self-consistent runs for 56 of the 58 of those that had both."}, "notes": ["The anisotropy is for 0 K, and includes the dipolar energy. We haven't tested the orbital moments against measurements.", "An element's sites are numbered as they come in the structure.", "The remaining notes are on the crystal's structure and ground state.", "r²SCAN can give a metal moments that are too large, or that the real one lacks, and can choose the wrong order."], "caution": "Some of these results are doubtful; see the notes after them.", "values": {"anisotropy_constant_MJ_per_m3": 0.042, "anisotropy_energy_meV_per_magnetic_atom": 0.023, "easy_axis": "c", "hard_axis": "b", "direction_is_clear_of_the_k_point_error": false, "orbital_moments_μB": {"spins along c": {"Mn": 0.004}, "spins along a": {"Mn": 0.018}}}, "structure": {"cell": {"a": 4.981, "b": 8.961, "c": 3.932}, "sites": [["Mn", "2a", 0, 0, 0], ["Ni", "4e", 0.25, 0.25, 0], ["Ge", "2b", 0.5, 0, 0], ["Ge", "4j", 0, 0.1738, 0.5]], "relaxed_in": "r²SCAN", "starting_structure": "a calculated one from the Open Quantum Materials Database"}, "ground_state": {"method": "r²SCAN", "program": "dft", "energy_above_hull_meV_per_atom": 121, "magnetic_order": "antiferromagnetic"}, "notes_on_the_results": {"notes": ["In the calculated order, spins are parallel out to 4.98 Å, and opposed in all of the Mn–Mn pairs at 5.13 Å and in none at 6.35 Å. The real crystal's pattern can be another.", "Spin–orbit coupling is added to the collinear state by second variation. In r²SCAN the spin moments within atomic spheres are Mn ±2.97, Ge1 ±0.14, Ge2 ±0.04 μB.", "The easiest direction comes out as c. Spins along a cost 0.023 meV per magnetic atom more, and along b, the hardest, 0.491. The barrier between the first two is K = 0.042 MJ/m³, to within about 0.064 from the k-points and how they are summed. K is too near its error, so which direction is easier isn't settled.", "In meV per magnetic atom, the energy along a less that along c is made of −0.0118 from spin–orbit coupling in second variation with smearing, +0.0160 from removing the smearing and +0.0189 from the dipolar fields between the atoms (without a sample's shape). Half the change in each element's spin–orbit energy is Mn +0.0908, Ni −0.1069, Ge +0.0058. That splits what two elements cause together equally between them, and would add up to the first part if second order were exact. The shares leave out what removing the smearing adds, so they are at best a rough guide to which element causes the anisotropy.", "Orbital moments are means over a site's atoms, projected on orthogonalised (Löwdin) atomic orbitals, in second variation, and positive where parallel to the atom's spin.", "The elements' parts nearly cancel, so second variation may be far off a self-consistent result.", "The dipolar part is summed over the spin density of the run without spin–orbit coupling. It leaves out each atom's field on itself, taking an atom to be all the points that lie nearest to it. With touching spheres as the atoms, it would be +0.0210 meV per magnetic atom, in place of +0.0189.", "In its projected form, r²SCAN sees the spin density only along the direction that is being tested, so a tilt of the spins away from that direction has no exchange field.", "The finest k-mesh has 2,048 points. The directions' energies are summed on it by tetrahedra, which have no smearing but converge more slowly with the k-mesh. The density, the spin and orbital moments and the elements' shares have a Gaussian smearing of 0.1 eV. The PAW data and the cutoff, of 528 eV, are the defaults of the DFT code."]}, "run_times": {"this_property": ["r²SCAN single point (12 atoms, 256 k-points, spin-polarised): 44 s on 8 vCPUs (Intel Xeon).", "NumPy and SciPy, dipolar sum over the spin density: 9 s on 8 vCPUs (Intel Xeon).", "r²SCAN single point with force-theorem magnetic anisotropy, continued from the converged state (12 atoms, 256 k-points, 2,048-point k-mesh for the non-self-consistent bands, spin-polarised): 6.6 min on 8 vCPUs (Intel Xeon).", "Together these used 60 vCPU-minutes."]}}